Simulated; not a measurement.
{"formula": "MnIn2OsO8", "space_group": "Cmmm", "property": "Bader charges", "method": {"name": "r²SCAN+U (U = 1.7 eV on Mn), with Bader's analysis of the density", "program": "our DFT code", "known_error": "In our tests on over 100 crystals, our DFT code's and VASP's mean charges of an element differed by 0.01 e in the median, and by about 0.3 e at most, in perchlorates, where our DFT code's match a calculation with all the electrons."}, "notes": ["Sites are numbered by element in the order of the structure's list, and are given only where an element's atoms differ by 0.05 e or more.", "A Bader charge is not an oxidation state: in a salt it's usually smaller, and in an alloy it also counts how the atoms share the space.", "Our own script averages the atoms' charges, and gives any maximum of the density on a bond between two like atoms of a non-metal or metalloid to those atoms.", "The values leave out spin–orbit coupling.", "The remaining notes are on the crystal's structure and ground state.", "The ground state's two gaps alone don't show whether spin–orbit coupling has inverted the bands.", "The magnetic orders were compared without spin–orbit coupling, which is strong on Os, and can change which is lowest.", "r²SCAN+U can choose the wrong magnetic order, or give one to a crystal that really has none."], "caution": "The crystal's structure or ground state is in some doubt; see the notes after the results.", "values": {"mean_charges_e": {"Mn": 1.85, "In": 2.04, "Os": 2.82, "O": -1.09}, "charges_of_unlike_sites_e": {"O1": -1.22, "O2": -1.07, "O3": -1.04}, "mean_basin_volumes_Å3": {"Mn": 8.8, "In": 11.4, "Os": 9.4, "O": 12.8}}, "structure": {"cell": {"a": 6.518, "b": 6.851, "c": 6.419}, "sites": [["Mn", "2a", 0, 0, 0], ["In", "4l", 0, 0.5, 0.2438], ["Os", "2d", 0, 0, 0.5], ["O", "4g", 0.2866, 0, 0], ["O", "4h", 0.2863, 0, 0.5], ["O", "8n", 0, 0.1813, 0.2799]], "relaxed_in": "r²SCAN+U (U = 1.7 eV on Mn)", "starting_structure": "a calculated one from the Alexandria database"}, "ground_state": {"method": "r²SCAN+U", "program": "our DFT code", "energy_above_hull_meV_per_atom": 77, "magnetic_order": "antiferromagnetic", "kind_of_order_is_decided_in_this_method": false}, "notes_on_the_results": {"notes": ["The remaining notes are on the crystal's structure and ground state.", "The magnetic order is undecided, since the lowest states are too close to rank with confidence.", "The crystal has moments on Os, which has no U, and in our tests on such compounds so narrow a gap in r²SCAN+U was typically a seventh of HSE06's."]}, "run_times": {"this_property": ["Our DFT code, r²SCAN+U single point with Bader charges (24 atoms, 320 k-points, spin-polarised): 60 s on 16 vCPUs (Intel Xeon)."]}}